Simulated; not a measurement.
{"formula": "C16H17ClN4OS", "space_group": "P-1", "property": "orbital make-up of the electronic states", "method": {"name": "r²SCAN+rVV10, with Löwdin's projections of the states", "program": "our DFT code", "known_error": "In our tests on 61 crystals, our DFT code and VASP agreed within 0.05 eV on a centre and 1 point on a share nine times in ten, but another choice of orbitals often changes a share by 10 to 60% of itself, and typically moves a centre by 0.1 eV, or by 0.3 for an early metal's d and 0.7 for a metal's p."}, "notes": ["Our DFT code projects the states on free atoms' orbitals, made orthogonal by Löwdin's method, and our own script averages over energy, so counts and shares are approximate.", "A shell's centre is the mean energy of the middle 80% of its filled states, over all its element's atoms, and its marks are the means around their 10% and 90% points. Its count includes its share of the bonds, so a formally empty shell has one too.", "Energies are from the valence-band top, and states are counted down to −12 eV. A shell may have gaps between its marks, so its centre is a mean and needn't be a level. Weight in a distant band can pull a mark far out, and the centre too.", "The shares of the highest filled and the lowest empty state are means over any states that are degenerate with them. Those within 0.3 eV can differ, since a flatter band nearby can outweigh that state.", "The rest of the states lies in shells that aren't named, such as most elements' outer s, or in no orbital, as between the atoms.", "The remaining notes are on the crystal's structure and ground state.", "In a crystal of molecules, the gap in r²SCAN+rVV10 was typically 35 to 45% narrower than by G₀W₀ in our tests."], "caution": "Some of these results are doubtful; see the notes after them.", "values": {"filled_shells": {"C 2p": {"electrons_per_atom": 2.7, "centre_eV": -5.19, "lower_mark_eV": -9.6, "upper_mark_eV": -1.8}, "H 1s": {"electrons_per_atom": 0.7, "centre_eV": -5.85, "lower_mark_eV": -10.6, "upper_mark_eV": -2.8}, "O 2p": {"electrons_per_atom": 4.7, "centre_eV": -3.77, "lower_mark_eV": -7.5, "upper_mark_eV": -1.4}, "N 2p": {"electrons_per_atom": 3.6, "centre_eV": -5.15, "lower_mark_eV": -10.1, "upper_mark_eV": -1.3}, "S 3p": {"electrons_per_atom": 4.4, "centre_eV": -1.03, "lower_mark_eV": -4.5, "upper_mark_eV": 0.0}, "Cl 3p": {"electrons_per_atom": 5.1, "centre_eV": -3.44, "lower_mark_eV": -6.7, "upper_mark_eV": -1.6}}, "shares_within_0.3_eV_of_the_valence_band_top_percent": {"S 3p": 70, "N 2p": 14, "C 2p": 11, "O 2p": 1, "H 1s": 1, "the rest": 2}, "shares_within_0.3_eV_of_the_conduction_band_bottom_percent": {"C 2p": 69, "N 2p": 16, "S 3p": 9, "O 2p": 1, "the rest": 5}, "shares_of_the_highest_filled_state_percent": {"S 3p": 60, "N 2p": 22, "C 2p": 15, "O 2p": 1, "the rest": 2}, "shares_of_the_lowest_empty_state_percent": {"C 2p": 69, "N 2p": 14, "S 3p": 10, "O 2p": 1, "H 1s": 1, "the rest": 5}}, "structure": {"cell": {"a": 7.411, "b": 9.587, "c": 11.54, "alpha": 100.19, "beta": 90.51, "gamma": 100.37}, "sites": [["C", "2i", 0.0195, 0.1625, 0.4236], ["C", "2i", 0.0374, 0.6685, 0.3961], ["C", "2i", 0.0663, 0.2912, 0.5068], ["C", "2i", 0.1109, 0.2188, 0.9814], ["C", "2i", 0.1815, 0.5339, 0.6775], ["C", "2i", 0.1861, 0.1897, 0.096], ["C", "2i", 0.2162, 0.7542, 0.3744], ["C", "2i", 0.2235, 0.3532, 0.9452], ["C", "2i", 0.2408, 0.787, 0.2617], ["C", "2i", 0.2411, 0.3796, 0.4967], ["C", "2i", 0.2432, 0.4827, 0.0458], ["C", "2i", 0.3216, 0.4486, 0.1569], ["C", "2i", 0.3614, 0.7926, 0.4581], ["C", "2i", 0.4109, 0.8564, 0.2347], ["C", "2i", 0.4402, 0.1092, 0.6849], ["C", "2i", 0.4672, 0.1418, 0.573], ["H", "2i", 0.032, 0.7677, 0.0069], ["H", "2i", 0.069, 0.3434, 0.2033], ["H", "2i", 0.0982, 0.102, 0.1283], ["H", "2i", 0.11, 0.1242, 0.9126], ["H", "2i", 0.1091, 0.5122, 0.0649], ["H", "2i", 0.1277, 0.7583, 0.1971], ["H", "2i", 0.1597, 0.3776, 0.8673], ["H", "2i", 0.2495, 0.3038, 0.269], ["H", "2i", 0.3241, 0.1655, 0.0876], ["H", "2i", 0.3303, 0.5771, 0.0218], ["H", "2i", 0.3288, 0.5365, 0.2317], ["H", "2i", 0.3073, 0.056, 0.7078], ["H", "2i", 0.3424, 0.7708, 0.5467], ["H", "2i", 0.3599, 0.3321, 0.9209], ["H", "2i", 0.3537, 0.1128, 0.5083], ["H", "2i", 0.42, 0.5565, 0.584], ["H", "2i", 0.4575, 0.4201, 0.1452], ["O", "2i", 0.3473, 0.3567, 0.4149], ["N", "2i", 0.0069, 0.9421, 0.6471], ["N", "2i", 0.0174, 0.4498, 0.6855], ["N", "2i", 0.1998, 0.3206, 0.1893], ["N", "2i", 0.2907, 0.4952, 0.5864], ["S", "2i", 0.2534, 0.6871, 0.7757], ["Cl", "2i", 0.4385, 0.8988, 0.0946]], "relaxed_in": "r²SCAN+rVV10", "starting_structure": "a measured one from the Crystallography Open Database"}, "ground_state": {"method": "r²SCAN+rVV10", "program": "our DFT code", "energy_above_hull_meV_per_atom": 212, "magnetic_order": "none"}, "notes_on_the_results": {"notes": ["What a shell has below the lowest energy that is counted, as in the 2s bands of N, O and F, is left out, so its count can be short. That limit may run through a band here, so the marks and centres of H 1s and N 2p may depend on it."]}, "run_times": {"this_property": ["Our DFT code, r²SCAN+rVV10 single point with density of states (80 atoms, 36 k-points, 240-point k-mesh for the density of states): 7.7 min on 16 vCPUs (Intel Xeon)."]}}